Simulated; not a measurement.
{"formula": "Ca2RhPdSn4", "space_group": "Amm2", "property": "Mössbauer parameters", "of": {"nucleus": "119Sn"}, "method": {"name": "r²SCAN", "program": "dft", "known_error": "In our tests its isomer shifts missed 27 measured ones by 0.12 mm/s on average, and its splittings were typically a quarter off, and too large for tin(II)."}, "notes": ["The parameters are for atoms at rest. Velocities are for the γ ray of 23.87 keV. The splitting has the sign of eQVzz, for the excited level's tabulated quadrupole moment Q of −132 mb (Stone, IAEA, INDC(NDS)-0833, 2021). A site's number counts its element's sites in the structure's order.", "The isomer shift is against CaSnO₃ or SnO₂, from the density at the nucleus by a straight line that is fitted to the measured shifts of 27 sites. How well it ranks similar crystals hasn't been tested.", "Spin–orbit coupling is left out, which can move the gradients at and beside Sn. In our tests it moved some heavy elements' by next to nothing, and Bi's in Bi₂Se₃ by over half."], "values": {"sites": {"Sn1": {"isomer_shift_mm_per_s": 1.95, "quadrupole_splitting_mm_per_s": -1.37, "Vzz_1e21_V_per_m2": 15.9, "asymmetry": 0.48, "Vzz_axis": "at 78° to its shortest bond (to Rh)"}, "Sn2": {"isomer_shift_mm_per_s": 2.0, "quadrupole_splitting_mm_per_s": -0.96, "Vzz_1e21_V_per_m2": 11.4, "asymmetry": 0.25, "Vzz_axis": "at 65° to its shortest bond (to Rh)"}}, "mean_isomer_shift_mm_per_s": 1.97}, "structure": {"cell": {"a": 7.496, "b": 4.399, "c": 11.013}, "sites": [["Ca", "2a", 0, 0, 0], ["Ca", "2b", 0.5, 0, 0.1345], ["Rh", "2a", 0, 0, 0.2744], ["Pd", "2b", 0.5, 0, 0.859], ["Sn", "4c", 0.2005, 0, 0.7108], ["Sn", "4c", 0.2935, 0, 0.4224]], "relaxed_in": "r²SCAN", "starting_structure": "a calculated one from the Open Quantum Materials Database"}, "ground_state": {"method": "r²SCAN", "program": "dft", "energy_above_hull_meV_per_atom": 1, "magnetic_order": "none"}, "notes_on_the_results": {"notes": ["By Löwdin's projections, Sn1's valence shell holds 1.41 s and 2.79 p electrons, of which the p orbital along the axis of Vzz holds 0.82 electrons, and the two across it 0.99 each on average; Sn2's valence shell holds 1.43 s and 2.81 p electrons, of which the p orbital along the axis of Vzz holds 0.85 electrons, and the two across it 0.98 each on average. These counts move charge from anions to cations, so they compare only between sites with like neighbours, and to about 0.03 electron. In our tests an imbalance of under 0.2 electron followed the gradient poorly. In a few test crystals an s electron was worth about +3.6 mm/s of shift, and a p electron −0.4."]}, "run_times": {"this_property": ["r²SCAN single point with electric field gradients, 2 runs (8 atoms): 16 s (960 k-points) and 34 s (2,240 k-points) on 16 vCPUs (AMD EPYC).", "r²SCAN single point (8 atoms, 540 k-points): 44 s on 4 vCPUs (AMD EPYC).", "Together these used 16 vCPU-minutes."]}}